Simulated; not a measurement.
{"formula": "Cs3Na2I5", "space_group": "Immm", "property": "orbital make-up of the electronic states", "method": {"name": "r²SCAN+rVV10, with Löwdin's projections of the states", "program": "our DFT code", "known_error": "In our tests on 61 crystals, our DFT code and VASP agreed within 0.05 eV on a centre and 1 point on a share nine times in ten, but another choice of orbitals often changes a share by 10 to 60% of itself, and typically moves a centre by 0.1 eV, or by 0.3 for an early metal's d and 0.7 for a metal's p."}, "notes": ["Our DFT code projects the states on free atoms' orbitals, made orthogonal by Löwdin's method, and our own script averages over energy, so counts and shares are approximate.", "A shell's centre is the mean energy of the middle 80% of its filled states, over all its element's atoms, and its marks are the means around their 10% and 90% points. Its count includes its share of the bonds, so a formally empty shell has one too.", "Energies are from the valence-band top, and states are counted down to −17 eV. A shell may have gaps between its marks, so its centre is a mean and needn't be a level. Weight in a distant band can pull a mark far out, and the centre too.", "The shares of the highest filled and the lowest empty state are means over any states that are degenerate with them. Those within 0.3 eV can differ, since a flatter band nearby can outweigh that state.", "The empty d shell of Cs isn't projected on, so the other atoms' shares take in part of that weight.", "These states are calculated without spin–orbit coupling, which would split Cs 5p and I 5p.", "The remaining notes are on the crystal's structure and ground state.", "The gap of a halide in r²SCAN+rVV10 is typically 25 to 35% too narrow, by our tests.", "With spin–orbit coupling a gap in r²SCAN+rVV10 is usually too narrow, so it needn't be nearer the real one than the gap without."], "caution": "Some of these results are doubtful; see the notes after them.", "structure": {"cell": {"a": 4.668, "b": 6.363, "c": 29.226}, "sites": [["Cs", "2a", 0, 0, 0], ["Cs", "4j", 0.5, 0, 0.3901], ["Na", "4j", 0.5, 0, 0.2139], ["I", "2c", 0.5, 0.5, 0], ["I", "4i", 0, 0, 0.2838], ["I", "4j", 0.5, 0, 0.1085]], "relaxed_in": "r²SCAN+rVV10", "starting_structure": "a calculated one, made by putting other elements into a structure from the Materials Project or the Crystallography Open Database and relaxing it with the learned potential PET-OMat"}, "values": {"filled_shells": {"Cs 5p": {"electrons_per_atom": 6.0, "centre_eV": -7.24, "lower_mark_eV": -7.4, "upper_mark_eV": -7.1}, "I 5p": {"electrons_per_atom": 5.7, "centre_eV": -0.76, "lower_mark_eV": -1.6, "upper_mark_eV": -0.2}}, "shares_within_0.3_eV_of_the_valence_band_top_percent": {"I 5p": 98, "the rest": 2}, "shares_within_0.3_eV_of_the_conduction_band_bottom_percent": {"I 5p": 3, "the rest": 97}, "shares_of_the_highest_filled_state_percent": {"I 5p": 98, "the rest": 2}, "shares_of_the_lowest_empty_state_percent": {"I 5p": 1, "the rest": 99}}, "ground_state": {"method": "r²SCAN+rVV10", "program": "our DFT code", "energy_above_hull_meV_per_atom": 23, "magnetic_order": "none"}, "notes_on_the_results": {"notes": ["The highest energy at which Cs 5p holds most of the states is −7.02 eV, and the next band begins 5.05 eV above that.", "The rest of the states lies in shells that aren't named, such as most elements' outer s, or in no orbital, as between the atoms. At the conduction-band bottom it is so large that the named shells are a poor description. Most metals' empty p shells aren't projected on, so their neighbours' counts and shares take in part of that weight."]}, "run_times": {"this_property": ["Our DFT code, r²SCAN+rVV10 single point with density of states (10 atoms, 6×6×6 k-mesh, 12×12×12 k-mesh for the density of states): 2.5 min on 16 vCPUs (Intel Xeon)."]}}